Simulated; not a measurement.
{"formula": "In3AsSe3", "space_group": "Cm", "property": "lattice thermal conductivity", "of": {"temperature_K": 300}, "method": {"name": "the phonons' Boltzmann equation with three-phonon, four-phonon and isotope scattering, and wave-like tunnelling between branches, on forces from r²SCAN+rVV10", "program": "The DFT code, phono3py 4.13 and FourPhonon 1.3, with our own scripts for the force constants", "known_error": "In our test of r²SCAN near 300 K on 44 crystals that are bonded in three dimensions, it lay typically 13% above single crystals' measured values and 50% above polycrystals', and one in ten was off by a factor of 2."}, "notes": ["The crystal is taken as perfectly ordered, and any mixing of its elements on one kind of site, as in a solid solution, would usually lower the conductivity, and greatly if their masses differ widely.", "The conductivity is a mean over directions, for the perfect lattice as it is at 0 K, whether or not that survives to this temperature.", "The force constants were fitted to the forces in 206 randomly displaced supercells, with Born charges found by perturbation theory with r²SCAN.", "The strongest bonds set the cubic forces' share, which says little of a loosely held atom.", "The carriers' medians are weighted by the heat that each mode carries, and that of the free path needn't be the product of the other two. These medians follow whichever modes still carry the heat, so more scattering can raise them.", "The carriers' speed along a direction is only its part that way, and the figures that name no direction are of the mean.", "Branches are counted from the lowest at each wavevector.", "The phonons' mesh has 1,530 wavevectors, and a listed mode's share of the heat is that of all its equivalent wavevectors together. The modes nearest Γ also stand for the longer waves that the mesh misses, so their shares, and those of the lowest frequencies, depend on the mesh. The four-phonon rates are sampled at random, so the lifetime and share of a mode that is scattered mostly that way can be far off.", "Tunnelling between branches is in the conductivity, and is left out of the shares of the heat and of the medians.", "The grains' walls are taken to scatter every phonon. The values by axis within one grain have the bulk crystal's tunnelling.", "An element's sites are numbered in the order in which the structure lists them.", "Wavevectors q are in the reciprocal axes of the conventional cell."], "caution": "The crystal's structure or ground state is in some doubt; see the notes after the results.", "values": {"conductivity_W_per_m_K": 2.4, "conductivity_by_axis_W_per_m_K": {"a": 1.9, "b": 3.7, "c": 1.8}, "principal_conductivities_W_per_m_K": [1.5, 2.1, 3.7], "isotopically_pure_conductivity_W_per_m_K": 2.5, "conductivity_in_100_nm_grains_W_per_m_K": 1.7, "conductivity_by_axis_within_one_100_nm_grain_W_per_m_K": {"a": 1.3, "b": 2.8, "c": 1.2}, "frequency_below_which_heat_is_carried_in_100_nm_grains_cm-1": {"50%": 45, "90%": 78}, "percent_of_heat_by_the_lowest_three_branches_in_100_nm_grains": 52, "lattice_thermal_diffusivity_mm2_per_s": 1.8, "isochoric_heat_capacity_MJ_per_m3_K": 1.36, "heat_carriers": {"median_free_path_nm": 23, "median_speed_km_per_s": 1.4, "median_lifetime_ps": 18, "percent_of_heat_capacity_that_carries_half_the_heat": 2.5}, "heat_carriers_along_the_best_direction": {"median_speed_km_per_s": 1.2, "median_lifetime_ps": 13, "percent_of_heat_capacity_that_carries_half_the_heat": 2.9}, "heat_carriers_along_the_worst_direction": {"median_speed_km_per_s": 0.99, "median_lifetime_ps": 20, "percent_of_heat_capacity_that_carries_half_the_heat": 0.67}, "frequency_below_which_heat_is_carried_cm-1": {"50%": 36, "90%": 72}, "percent_of_heat_by_frequency_cm-1": {"0 to 20": 27, "20 to 40": 28, "40 to 60": 24, "60 to 80": 14, "80 to 100": 1, "100 to 120": 0, "120 to 140": 1, "over 140": 4}, "percent_of_heat_by_branch": {"1": 26, "2": 26, "3": 10, "4": 6, "5": 7, "6": 7, "7 to 21": 19}, "modes_that_carry_the_most_heat": [{"branch": 1, "at": "q = (1/5, 1/17, 0)", "equivalent_wavevectors": 4, "frequency_cm-1": 10, "speed_km_per_s": 1.9, "lifetime_ps": 110, "percent_of_heat": 1.5}, {"branch": 1, "at": "q = (0, 0, 1/9)", "equivalent_wavevectors": 2, "frequency_cm-1": 9, "speed_km_per_s": 1.7, "lifetime_ps": 230, "percent_of_heat": 1.5}, {"branch": 3, "at": "q = (0, 1/17, 0)", "equivalent_wavevectors": 2, "frequency_cm-1": 17, "speed_km_per_s": 3.3, "lifetime_ps": 65, "percent_of_heat": 1.4}, {"branch": 2, "at": "q = (0, 1/17, 1/9)", "equivalent_wavevectors": 4, "frequency_cm-1": 14, "speed_km_per_s": 2.2, "lifetime_ps": 76, "percent_of_heat": 1.4}, {"branch": 2, "at": "q = (1/5, 1/17, 0)", "equivalent_wavevectors": 4, "frequency_cm-1": 15, "speed_km_per_s": 2.3, "lifetime_ps": 72, "percent_of_heat": 1.4}, {"branch": 2, "at": "q = (1/5, 0, −1/9)", "equivalent_wavevectors": 2, "frequency_cm-1": 13, "speed_km_per_s": 2.1, "lifetime_ps": 130, "percent_of_heat": 1.2}, {"branch": 2, "at": "q = (0, 1/17, 0)", "equivalent_wavevectors": 2, "frequency_cm-1": 10, "speed_km_per_s": 2.4, "lifetime_ps": 100, "percent_of_heat": 1.2}, {"branch": 1, "at": "q = (1/5, 0, 0)", "equivalent_wavevectors": 2, "frequency_cm-1": 6, "speed_km_per_s": 1.4, "lifetime_ps": 290, "percent_of_heat": 1.1}], "heat_capacity_weighted_anharmonic_linewidth_percent_of_frequency": 1.9, "cubic_forces_at_classical_thermal_displacements_percent_of_harmonic": 19, "four_phonon_percent_of_heat_carrying_phonons_scattering": 32, "tunnelling_percent_of_conductivity": 3}, "structure": {"cell": {"a": 13.842, "b": 4.151, "c": 7.222, "beta": 100.05}, "sites": [["In", "2a", 0, 0, 0], ["In", "2a", 0.2285, 0, 0.7639], ["In", "2a", 0.488, 0, 0.4961], ["As", "2a", 0.4215, 0, 0.8107], ["Se", "2a", 0.1847, 0, 0.0887], ["Se", "2a", 0.6791, 0, 0.5337], ["Se", "2a", 0.9121, 0, 0.2988]], "relaxed_in": "r²SCAN+rVV10", "starting_structure": "a calculated one from the Materials Project"}, "ground_state": {"method": "r²SCAN+rVV10", "program": "dft", "energy_above_hull_meV_per_atom": 18, "magnetic_order": "none"}, "notes_on_the_results": {"notes": ["The direction of the lowest principal value lies 31° from the normal to a and b.", "The conductivity would be 95% higher without four-phonon scattering, and 3% lower in the relaxation-time approximation. The rise without four-phonon scattering is more than those collisions' share suggests, partly since it rests on modes with little other scattering, which are sampled coarsely.", "Our own correction for the longest sound waves, which phono3py's mesh samples poorly, gives 8% of the conductivity.", "Tunnelling isn't calculated again for the mean values without four-phonon scattering, with one isotope of each element and in grains, but is held at 0.07 W/(m K).", "By the fitted force constants, the lowest optical mode at Γ is 24 cm⁻¹, moving the atoms mostly along b, with 68% of its kinetic energy on Se (65% on Se1) and 22% on In (19% on In1); and the lowest mode of the waves that double the cell, at the zone-boundary point q = (1, 0, 0), is 23 cm⁻¹, moving the atoms mostly along b, with 50% of its kinetic energy on Se (44% on Se1), 36% on In (29% on In1) and 15% on As. Under 40 cm⁻¹ the fit can be off by tens of cm⁻¹, and can hide a weak instability.", "A separate calculation of its harmonic spectrum, by frozen waves, found no imaginary mode at its own wavevectors.", "The remaining notes are on the crystal's structure and ground state.", "In r²SCAN+rVV10, a gap as narrow as this crystal's is often half the real one, or less."]}, "run_times": {"this_property": ["Drawing of randomly displaced supercells: 1 s on 4 vCPUs (Intel Xeon).", "r²SCAN+rVV10 single point, 210 runs: from 13 s (21 atoms, 3×3×3 k-mesh) to 78 s (35 atoms, 4×4×4 k-mesh) on 16 vCPUs, summing to 94 min.", "r²SCAN DFPT permittivity and Born charges with their ground state (7 atoms, 200 k-points, further k-points of its own for the field's response): 80 s on 16 vCPUs (AMD EPYC).", "phono3py and FourPhonon, phonon Boltzmann transport with three-phonon scattering and randomly sampled four-phonon processes, after a fit of force constants to given forces (7 atoms, 1,530 three-phonon q-points): 6.7 min on 16 vCPUs (Intel Xeon).", "Together these used 27 vCPU-hours."]}}